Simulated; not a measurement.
{"formula": "SrSiAs2", "space_group": "I-42d", "property": "orbital make-up of the electronic states", "method": {"name": "r²SCAN+rVV10, with Löwdin's projections of the states", "program": "our DFT code", "known_error": "In our tests on 61 crystals, our DFT code and VASP agreed within 0.05 eV on a centre and 1 point on a share nine times in ten, but another choice of orbitals often changes a share by 10 to 60% of itself, and typically moves a centre by 0.1 eV, or by 0.3 for an early metal's d and 0.7 for a metal's p."}, "notes": ["Our DFT code projects the states on free atoms' orbitals, made orthogonal by Löwdin's method, and our own script averages over energy, so counts and shares are approximate.", "A shell's centre is the mean energy of the middle 80% of its filled states, over all its element's atoms, and its marks are the means around their 10% and 90% points. Its count includes its share of the bonds, so a formally empty shell has one too.", "Energies are from the valence-band top, and states are counted down to −17 eV. A shell may have gaps between its marks, so its centre is a mean and needn't be a level. Weight in a distant band can pull a mark far out, and the centre too.", "The shares of the highest filled and the lowest empty state are means over any states that are degenerate with them. Those within 0.3 eV can differ, since a flatter band nearby can outweigh that state.", "The rest of the states lies in shells that aren't named, such as most elements' outer s, or in no orbital, as between the atoms. Most metals' empty p shells aren't projected on, so their neighbours' counts and shares take in part of that weight.", "The empty d shell of Sr is projected on for the shares, and not for the counts.", "The d shell of Sr is wide enough to take in part of the neighbours' states, so its weight in the filled states can be too high."], "caution": "The crystal's structure or ground state is in some doubt; see the notes after the results.", "structure": {"cell": {"a": 7.091, "c": 7.968}, "sites": [["Sr", "4a", 0, 0, 0], ["Si", "4b", 0, 0, 0.5], ["As", "8d", 0.3356, 0.25, 0.125]], "relaxed_in": "r²SCAN+rVV10", "starting_structure": "a calculated one from the Alexandria database"}, "values": {"filled_shells": {"Si 3p": {"electrons_per_atom": 2.5, "centre_eV": null, "lower_mark_eV": null, "upper_mark_eV": -2.3}, "As 4s": {"electrons_per_atom": 1.6, "centre_eV": -10.98, "lower_mark_eV": -13.1, "upper_mark_eV": -5.2}, "As 4p": {"electrons_per_atom": 4.1, "centre_eV": -2.92, "lower_mark_eV": -6.4, "upper_mark_eV": -1.2}}, "shares_within_0.3_eV_of_the_valence_band_top_percent": {"As 4p": 90, "Sr 4d": 3, "Si 3p": 2, "As 4s": 1, "the rest": 4}, "shares_within_0.3_eV_of_the_conduction_band_bottom_percent": {"Sr 4d": 38, "As 4p": 18, "Si 3p": 9, "As 4s": 5, "the rest": 30}, "shares_of_the_highest_filled_state_percent": {"As 4p": 93, "Sr 4d": 3, "Si 3p": 1, "the rest": 3}, "shares_of_the_lowest_empty_state_percent": {"Sr 4d": 43, "As 4p": 13, "As 4s": 4, "Si 3p": 3, "the rest": 37}}, "ground_state": {"method": "r²SCAN+rVV10", "program": "our DFT code", "energy_above_hull_meV_per_atom": 26, "magnetic_order": "none"}, "notes_on_the_results": {"notes": ["Part of Si 3p lies far down, among the s bands, which pull its lower mark down to −11.6 eV, and can pull its centre too, which comes out at −5.60 eV, so neither is given as a value.", "The remaining notes are on the crystal's structure and ground state.", "At its size, the gap in r²SCAN+rVV10 is typically 20 to 40% too narrow, by our tests, and can be under half the real one."]}, "run_times": {"this_property": ["Our DFT code, r²SCAN+rVV10 single point with density of states, 2 runs (8 atoms, 5×5×5 k-mesh, 11×11×11 k-mesh for the density of states): 15 s each on 16 vCPUs (AMD EPYC).", "Of these, the runs added for the analysis of the shells (methods run: r²SCAN+rVV10) used 4.0 vCPU-minutes.", "Of these, the runs added for the analysis of the band edges (methods run: r²SCAN+rVV10) used 4.0 vCPU-minutes.", "A calculation may also rest on runs that weren't added for it."]}}